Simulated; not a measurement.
{"formula": "PuCCl", "space_group": "C2/m", "property": "orbital make-up of the electronic states", "method": {"name": "r²SCAN+rVV10, with Löwdin's projections of the states", "program": "our DFT code", "known_error": "In our tests on 61 crystals, our DFT code and VASP agreed within 0.05 eV on a centre and 1 point on a share nine times in ten, but another choice of orbitals often changes a share by 10 to 60% of itself, and typically moves a centre by 0.1 eV, or by 0.3 for an early metal's d and 0.7 for a metal's p."}, "notes": ["Our DFT code projects the states on free atoms' orbitals, made orthogonal by Löwdin's method, and our own script averages over energy, so counts and shares are approximate.", "A shell's centre is the mean energy of the middle 80% of its filled states, over all its element's atoms, and its marks are the means around their 10% and 90% points. Its count includes its share of the bonds, so a formally empty shell has one too.", "Energies are from the Fermi level, and states are counted down to −12 eV, or −17 for Pu 6d, C 2p and Cl 3p. A shell may have gaps between its marks, so its centre is a mean and needn't be a level. Weight in a distant band can pull a mark far out, and the centre too.", "In reality the 5f states of Pu are much changed by spin–orbit coupling and by correlation, which are left out, so their figures are only a rough guide.", "Densities of states are of both spins, and are converged to about 5%, except beside narrow peaks and in dips. Those at the Fermi level are averaged over about 0.1 eV, so beside a steep edge they take in its tail.", "The rest of the states lies in shells that aren't named, such as most elements' outer s, or in no orbital, as between the atoms. Most metals' empty p shells aren't projected on, so their neighbours' counts and shares take in part of that weight.", "The d shell of Pu is wide enough to take in part of the neighbours' states, so its weight in the filled states and at the Fermi level can be too high.", "The remaining notes are on the crystal's structure and ground state.", "A partly filled 5f shell has several states in r²SCAN, and a calculation can end in one that is up to 0.1 eV per atom above the lowest, with another gap and another ranking of the magnetic orders. In our tests, r²SCAN's volumes for metals with moments on plutonium ran from 6% too small to 10% too large.", "The ground state's moments on plutonium are the spins alone, without the orbital moments that spin–orbit coupling brings. The real moments on plutonium, and their order, may be quite different, and in many such metals they vanish.", "DFT can miss strong correlation in the 5f bands of plutonium, so the real states at the Fermi level may be quite different.", "The ground state's two gaps alone don't show whether spin–orbit coupling has inverted the bands.", "Without a U, r²SCAN+rVV10 can turn an insulating oxide or halide with moments into a metal.", "r²SCAN+rVV10 can give a metal moments that are too large, or that the real one lacks, and can choose the wrong order."], "caution": "Some of these results are doubtful; see the notes after them.", "structure": {"cell": {"a": 6.901, "b": 3.676, "c": 9.511, "beta": 94.16}, "sites": [["Pu", "4i", 0.1437, 0, 0.1606], ["C", "4i", 0.4262, 0, 0.042], ["Cl", "4i", 0.1718, 0, 0.6528]], "relaxed_in": "r²SCAN+rVV10", "starting_structure": "a calculated one from the Alexandria database"}, "values": {"filled_shells": {"Pu 6d": {"electrons_per_atom": 2.0, "centre_eV": null, "lower_mark_eV": null, "upper_mark_eV": -0.8}, "Pu 5f": {"electrons_per_atom": 5.2, "centre_eV": -1.4, "lower_mark_eV": -2.9, "upper_mark_eV": -0.6}, "C 2p": {"electrons_per_atom": 2.9, "centre_eV": null, "lower_mark_eV": null, "upper_mark_eV": -1.7}, "Cl 3p": {"electrons_per_atom": 5.2, "centre_eV": -4.77, "lower_mark_eV": -5.7, "upper_mark_eV": -3.9}}, "states_at_the_fermi_level_per_eV_per_atom": 0.18, "mean_states_per_eV_per_atom_in_ranges_from_the_fermi_level": {"−1.5 to 0 eV": 0.85, "−0.3 to 0 eV": 0.16, "0 to 0.3 eV": 1.48, "0 to 1.5 eV": 0.7}, "shares_at_the_fermi_level_percent": {"Pu 5f": 86, "Pu 6d": 6, "C 2p": 5, "Cl 3p": 2, "the rest": 1}, "states_at_the_fermi_level_per_eV_per_atom_of_its_element": {"Pu 6d": 0.034, "Pu 5f": 0.46, "C 2p": 0.026, "Cl 3p": 0.011}}, "ground_state": {"method": "r²SCAN+rVV10", "program": "our DFT code", "energy_above_hull_meV_per_atom": 0, "magnetic_order": "antiferromagnetic"}, "notes_on_the_results": {"notes": ["Part of Pu 6d lies far down, among the s bands, which pull its lower mark down to −13.5 eV, and can pull its centre too, which comes out at −4.82 eV, so neither is given as a value.", "Part of C 2p lies far down, among the s bands, which pull its lower mark down to −9.5 eV, and can pull its centre too, which comes out at −4.51 eV, so neither is given as a value.", "Averaged over about 0.1 eV, the curve that gives the ranges' means has 0.453 at its own Fermi level, so the figures at the Fermi level depend much on how the states are smeared and sampled.", "Within 1.5 eV of the Fermi level the density of states, per eV and atom and averaged over about 0.1 eV, is highest (2.45) at −1.45 eV. It stays above half of that from −1.63 to −1.27 eV, which reaches beyond those 1.5 eV. Within 1.5 eV of the Fermi level it is lowest (0.12) at −0.10 eV."]}, "run_times": {"this_property": ["Our DFT code, r²SCAN+rVV10 single point with density of states (6 atoms, 484 k-points, 2,800-point k-mesh for the density of states, spin-polarised): 3.1 min on 16 vCPUs (Intel Xeon)."]}}